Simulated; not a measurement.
{"formula": "NaNbO3", "space_group": "R3c", "property": "elastic stiffness", "method": {"name": "r²SCAN, from the stresses under strains of about 1% with the atoms relaxed, at 0 K", "program": "dft", "known_error": "In our tests of r²SCAN on semiconductors and insulators without moments, the bulk modulus was typically 6% from the measured one (167 crystals), and the shear modulus 4%, mostly too high (57)."}, "notes": ["The constants are the independent ones, in Voigt's notation, with x along a and y in the plane of a and b.", "The first three moduli are a polycrystal's, as Hill's means of Reuss's and Voigt's bounds, and they give the sound speeds and the Debye temperature. The hydrostatic bulk modulus is a single crystal's, in the limit of zero pressure. The minimum conductivity is Cahill's estimate of what vibrations alone would carry in the same solid fully disordered, at high temperature, and isn't the crystal's.", "An elastically stable crystal can still have unstable vibrations.", "The remaining notes are on the crystal's structure and ground state.", "In a wide-gap oxide of Ti, V, Nb, Ta, Mo or W, the gap in r²SCAN is typically 0 to 15% below the measured edge of absorption, by our tests."], "structure": {"cell": {"a": 5.488, "c": 13.77}, "sites": [["Na", "6a", 0, 0, 0], ["Nb", "6a", 0, 0, 0.2396], ["O", "18b", 0.0988, 0.3366, 0.3066]], "relaxed_in": "r²SCAN", "starting_structure": "a measured one from the Crystallography Open Database"}, "values": {"bulk_modulus_GPa": 119, "shear_modulus_GPa": 52.7, "young_modulus_GPa": 138, "poisson_ratio": 0.31, "elastically_stable": true, "elastic_constants_GPa": {"C11": 219, "C12": 78.7, "C13": 68.8, "C33": 199, "C44": 41.0, "C14": 21.7}, "density_g_per_cm3": 4.55, "hydrostatic_bulk_modulus_GPa": 118, "bulk_modulus_bounds_GPa": [118, 119], "shear_modulus_bounds_GPa": [46.9, 58.5], "universal_anisotropy_index": 1.2, "bulk_over_shear_modulus": 2.25, "young_moduli_along_x_y_z_GPa": [160, 160, 167], "linear_compressibilities_along_x_y_z_per_TPa": [2.61, 2.61, 3.22], "longitudinal_sound_speed_km_per_s": 6.45, "transverse_sound_speed_km_per_s": 3.4, "mean_sound_speed_km_per_s": 3.81, "debye_temperature_K": 495, "minimum_lattice_thermal_conductivity_W_per_m_K": 1.4}, "measured": ["Measured on NaNbO3 (Pbcm): bulk modulus 157.5 GPa (298 K).", "Measured on NaNbO3 (orthorhombic, Pbcm): density 4.55 g/cm³."], "ground_state": {"method": "r²SCAN", "program": "dft", "energy_above_hull_meV_per_atom": 0, "magnetic_order": "none"}, "run_times": {"this_property": ["r²SCAN relaxation in a fixed cell for the elastic constants, 5 runs (10 atoms, 196 k-points): from 4 s (1 step) to 83 s (6 steps) on 4 vCPUs, summing to 3.1 min."]}}